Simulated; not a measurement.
{"formula": "Pd", "space_group": "Fm-3m", "property": "the elastic constants, and the bulk, shear and Young's moduli", "method": {"name": "small strains, starting from the crystal as relaxed in PBEsol", "program": "our DFT code", "run_in": "PBEsol", "as_run": ["Our DFT code strained the relaxed crystal, in PBEsol."], "in_general": "The cell is strained slightly along each independent direction, its atoms are relaxed, and the elastic constants are read from the stresses, in the ground state's own method and magnetic order. The moduli are Hill's means for a dense polycrystal at 0 K. They say how a perfect crystal gives at first, and nothing of when it yields or breaks. Our DFT code, VASP or ABINIT gives the forces and stresses, and our own scripts fit the constants to them. Outside our DFT code they also relax the atoms, and they correct VASP's stress for its cutoff."}, "notes": ["Our DFT code strained the relaxed crystal, in PBEsol."], "structure": {"cell": {"a": 3.875}, "sites": [["Pd", "4a", 0, 0, 0]], "relaxed_in": "PBEsol", "starting_structure": "a measured one from the Crystallography Open Database"}, "values": {"bulk_modulus_in_GPa": 205, "shear_modulus_in_GPa": 52, "Young's_modulus_in_GPa": 144}, "notes_on_the_results": {"notes": ["Elastic constants in GPa (atoms relaxed under strains of about 2%): C₁₁ = 247, C₁₂ = 184, C₄₄ = 73.3.", "A polycrystal, by Hill's mean: bulk modulus 205 GPa, shear modulus 52.1 GPa, Young's modulus 144 GPa, Poisson's ratio 0.38."]}, "run_times": {"this_calculation": ["Our DFT code, PBEsol relaxation in a fixed cell for the elastic constants, 2 runs (1 atom, 30×30×30 k-mesh, 1 step): 12 to 13 s each on 4 vCPUs."]}}